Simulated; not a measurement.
{"formula": "BaIr2F12", "space_group": "P-1", "property": "a calculation that gave no result", "of": {"calculation": "magnetocrystalline anisotropy", "settings": {"functional": "r2SCAN", "self-consistent": false}}, "method": {"name": "magnetocrystalline anisotropy, for the crystal as relaxed in r²SCAN+rVV10", "program": "dft"}, "notes": ["The remaining notes are on the crystal's structure and ground state.", "The ground state's two gaps alone don't show whether spin–orbit coupling has inverted the bands.", "Without a U, the gap in r²SCAN+rVV10 of a compound with moments on an open d shell can be several times too narrow.", "With spin–orbit coupling a gap in r²SCAN+rVV10 is usually too narrow, unless the bands are inverted, so it needn't be nearer the real one than the gap without.", "The magnetic orders were compared without spin–orbit coupling, which is strong on Ir, and can change which is lowest.", "r²SCAN+rVV10 can choose the wrong magnetic order, or give one to a crystal that really has none."], "caution": "The crystal's structure or ground state is in some doubt; see the notes after the results.", "structure": {"cell": {"a": 4.872, "b": 4.965, "c": 8.716, "alpha": 92.6, "beta": 102.25, "gamma": 97.04}, "sites": [["Ba", "1a", 0, 0, 0], ["Ir", "2i", 0.3129, 0.3954, 0.725], ["F", "2i", 0.0449, 0.8254, 0.3037], ["F", "2i", 0.1544, 0.6806, 0.623], ["F", "2i", 0.2247, 0.5363, 0.9135], ["F", "2i", 0.3315, 0.3725, 0.2247], ["F", "2i", 0.398, 0.239, 0.5513], ["F", "2i", 0.4619, 0.1108, 0.8519]], "relaxed_in": "r²SCAN+rVV10", "starting_structure": "a calculated one from the Open Quantum Materials Database"}, "ground_state": {"method": "r²SCAN+rVV10", "program": "dft", "energy_above_hull_meV_per_atom": 0, "magnetic_order": "antiferromagnetic", "kind_of_order_is_decided_in_this_method": false}, "notes_on_the_results": {"notes": ["The anisotropy is not settled, since second variation couldn't be solved, and self-consistent runs alone aren't made for an order of so low a symmetry. The finest k-mesh has 84 points, with a smearing of 0.05 eV.", "The remaining notes are on the crystal's structure and ground state.", "The crystal's relaxation began in space group P1 with 15 atoms in the primitive cell, and ended within 0.03 Å of the higher symmetry of space group P-1.", "The magnetic order is undecided, since the lowest states are too close to rank with confidence.", "The gap depends on the order: in r²SCAN+rVV10 and on the same k-points, another state, with a net moment of 4.0 μB per formula unit, has a gap that is 0.09 eV narrower.", "By the formula's charges, its Ir has four 5d electrons, and in an octahedron spin–orbit coupling usually leaves such an ion with no moment (J = 0). So the real crystal may well have no moments on Ir, and no order of them. In our tests K₂OsBr₆ and Ba₂YIrO₆ kept their moments even with the coupling, though both are really non-magnetic (Warzanowski et al., doi:10.1103/PhysRevB.108.125120, 2023; and Hammerath et al., arXiv:1707.06027, 2017)."]}, "run_times": {"this_calculation": ["r²SCAN single point with force-theorem magnetic anisotropy, stopped by an error (15 atoms, 84 k-points, spin-polarised): 74 s on 16 vCPUs (AMD EPYC).", "r²SCAN single point (15 atoms, 84 k-points, spin-polarised): 36 s on 16 vCPUs (AMD EPYC).", "pymatgen, Ewald sums of magnetic dipoles: 1 s on 4 vCPUs (AMD EPYC).", "Together these used 29 vCPU-minutes."]}}